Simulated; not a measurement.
{"formula": "Na7H5O", "space_group": "Cmcm", "property": "relaxed structure and formation energy", "method": {"name": "r²SCAN", "program": "dft", "known_error": "On compounds other than oxides and halides in our tests, it missed measured formation enthalpies by 0.06 eV per atom and volumes by 1.6% on average. Its competing phases and elements may have used any of our builds. Put on one zero, their energies agreed within 0.13 meV per atom in nine of ten, but about one magnetic run in fifty ended in another state."}, "notes": ["A learned potential took the relaxation's first steps, and DFT finished it. No distortion of lower symmetry was looked for, except any that an order of spins or orbitals brings, so the crystal may be unstable against one.", "The hull is built from a list of measured and predicted phases of these elements, in the same method. Most of those were relaxed by a learned potential and then loosely by DFT, which in a few left the potential's cell as it was.", "The formation energy leaves out zero-point energy, which matters with so much hydrogen.", "A label such as Na1 counts that element's sites, in the structure's order.", "The formation energy is relative to bcc Na, O₂ molecules and H₂ molecules.", "Our list of phases has no other structure of this formula, so none was compared.", "The gap in r²SCAN is typically 20 to 30% too narrow, by our tests."], "structure": {"cell": {"a": 3.346, "b": 11.198, "c": 19.392}, "sites": [["Na", "4c", 0, 0.4311, 0.25], ["Na", "8f", 0, 0.0923, 0.6144], ["Na", "8f", 0, 0.198, 0.1828], ["Na", "8f", 0, 0.3654, 0.5367], ["O", "4c", 0, 0.7961, 0.25], ["H", "4a", 0, 0, 0], ["H", "8f", 0, 0.2746, 0.0737], ["H", "8f", 0, 0.4577, 0.6493]], "relaxed_in": "r²SCAN", "before_relaxation": {"source": "a calculated one from the Alexandria database", "space_group": "Cmcm", "cell": {"a": 3.376, "b": 11.278, "c": 19.696}, "sites": [["Na", "4c", 0, 0.4302, 0.25], ["Na", "8f", 0, 0.0916, 0.6128], ["Na", "8f", 0, 0.1968, 0.182], ["Na", "8f", 0, 0.3652, 0.5368], ["O", "4c", 0, 0.7934, 0.25], ["H", "4a", 0, 0, 0], ["H", "8f", 0, 0.2741, 0.0732], ["H", "8f", 0, 0.4595, 0.6484]]}}, "values": {"formation_energy_eV_per_atom": -0.499, "energy_above_hull_meV_per_atom": 35, "cohesive_energy_eV_per_atom": 2.2, "band_gap_eV": 2.99, "gap_is_direct": true, "least_direct_gap_eV": 2.99, "density_g_per_cm3": 1.66, "volume_Å3_per_atom": 13.97, "magnetic_order": "none", "dimensions_of_bonding": 3, "is_polar": false, "nearest_neighbours_Å": {"Na–O": 2.25, "Na–H": 2.28}, "neighbours": {"Na1": "2 O at 2.25 Å (O–Na–O 96°) and 2 H at 2.32 Å [NaO₂H₂, with angles of 96, 111 and 115°]", "Na2": "5 H (2 at 2.35, 2 at 2.38 and 1 at 2.45 Å) and 1 O at 2.91 Å [NaH₅O octahedron]", "Na3": "3 H (1 at 2.28 and 2 at 2.50 Å) and 2 O at 2.39 Å (O–Na–O 89°) [NaH₃O₂ square pyramid]", "Na4": "6 H at 2.36 to 2.42 Å [NaH₆ octahedron]", "O": "8 Na (2 at 2.25, 4 at 2.39 and 2 at 2.91 Å)", "H1 and H2": "6 Na at 2.28 to 2.45 Å", "H3": "6 Na at 2.32 to 2.50 Å"}, "shortest_distances_of_other_pairs_Å": {"Na–Na": 2.61}, "lowest_mixture_of_other_formulas": [{"formula": "NaH", "space_group": "Fm-3m", "share_of_atoms": 0.769, "formation_energy_eV_per_atom": -0.288, "structure_is_from": "the Materials Project"}, {"formula": "Na2O", "space_group": "Fm-3m", "share_of_atoms": 0.231, "formation_energy_eV_per_atom": -1.356, "structure_is_from": "the Materials Project"}], "energy_above_that_mixture_meV_per_atom": 35}, "notes_on_the_results": {"notes": ["Through its 0 to 2 O and 2 to 6 H, each Na shares edges with 6 to 12 Na, and corners with 6 to 12 Na (Na–O/H–Na 96 to 180°).", "No moments survive from a start with parallel spins.", "The band gap is direct, at a point near k = (0, 0.5, 0). The valence bands are as high at the zone-boundary point k = (0, 1, 0), to within 0.01 eV. Here k is in the reciprocal axes of the conventional cell."]}, "run_times": {"relaxation_and_ground_state": ["The learned potential PET-MAD, first guess at the structure, which DFT may not use (26 atoms): 9 s on 4 vCPUs (AMD EPYC).", "r²SCAN single point (26 atoms, 40 k-points, spin-polarised): 27 s on 4 vCPUs (Intel Xeon).", "r²SCAN single point (26 atoms, 160 k-points): 10 s on 16 vCPUs (Intel Xeon).", "r²SCAN relaxation (26 atoms, 40 k-points, 5 steps): 9 s on 16 vCPUs (Intel Xeon).", "r²SCAN single point with band energies, 2 runs (26 atoms, 40 k-points): 8 s (bands at 18 k-points) and 16 s (bands at 44 k-points) on 16 vCPUs (Intel Xeon).", "Together these used 14 vCPU-minutes."]}}